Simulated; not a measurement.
{"formula": "Eu3BeO5", "space_group": "Pnma", "property": "optical response and colour of a metal", "method": {"name": "r²SCAN", "program": "dft", "known_error": "In our tests on 21 metals, its reflectance near 633 nm missed the measured one by 4 percentage points in the median, but by 19 to 28 in copper, TiN and AuAl₂, and in an earlier test by 38 in VN."}, "notes": ["The spectrum is that of independent particles, without local fields or spin–orbit coupling. The free electrons' damping isn't calculated, but taken as 0.1 eV. The transitions between bands are smeared by 0.1 eV, and their lifetimes, which would smooth peaks and dips, are left out.", "A reflectance is a flat surface's at normal incidence, and the colour is that of its mirror reflection in daylight. They and ε are means over polarisations. The film is free-standing and has that mean ε, and the sunlight is AM1.5G. The sphere is far smaller than the wavelength, and a value for a range is a mean over photon energy.", "These are the figures of the magnetic order that is given, and can change much with that order. The plasma energy and colour can be far off if the moments are false. r²SCAN misplaces the f levels of Eu, so the transitions from or to them are unreliable.", "The lowest plasmon is taken as the first energy at which ε₁ rises through zero with an ε₂ under 2, or under 5 if that zero is sharp. The strongest peak of energy loss can lie far higher. Over 8 eV ε₁ often grazes zero, so the plasmon can be many eV wide, and another zero could have counted. Its energy hasn't been tested against measurement.", "The remaining notes are on the crystal's structure and ground state.", "A measured crystal that otherwise matches it is reported with a distortion to a lower symmetry, which the calculated one lacks.", "r²SCAN can make the volume of a compound of divalent Eu 5% too small. It also binds trivalent Eu too weakly, by about 0.6 eV for each Eu atom beyond its usual error, in our test against measurement.", "r²SCAN can choose the wrong magnetic order in a metal."], "caution": "The crystal's structure or ground state is in some doubt; see the notes after the results.", "values": {"unscreened_plasma_energy_of_free_electrons_eV": 0.39, "least_unscreened_plasma_energy_over_polarisations_eV": 0.24, "polarisation_of_plasmon_and_onset": "along b", "lowest_plasmon_eV": 13.54, "interband_onset_eV": null, "reflectance_percent": {"450 nm": 14, "550 nm": 14, "633 nm": 14, "650 nm": 13}, "permittivity_at_633_nm": {"ε1": 4.7, "ε2": 0.11}, "interband_ε2": {"0.5 eV": 6.3, "0.75 eV": 1.9, "1 eV": 0.87, "1.25 eV": 0.44, "1.5 eV": 0.2, "2 eV": 0.15, "3 eV": 0.45, "5 eV": 1.2}, "colour_CIELAB": {"L*": 44, "a*": 0, "b*": 0, "C*": 0}, "sunlight_absorbed_by_an_opaque_piece_percent": 88, "daylight_through_a_10_nm_film_percent": 92, "width_of_hyperbolic_range_eV": 0.0, "absorption_of_a_small_sphere_in_water_um2_per_um3": {"400 to 700 nm": 1.5, "700 to 1350 nm": 1.1}, "mean_interband_ε2_from_800_to_2500_nm": 1.6}, "structure": {"cell": {"a": 9.437, "b": 7.171, "c": 6.49}, "sites": [["Eu", "4c", 0.0221, 0.25, 0.0921], ["Eu", "8d", 0.1718, 0.0212, 0.5813], ["Be", "4c", 0.3981, 0.25, 0.8072], ["O", "4c", 0.2248, 0.25, 0.8636], ["O", "4c", 0.2778, 0.25, 0.3379], ["O", "4c", 0.4892, 0.25, 0.0216], ["O", "8d", 0.0689, 0.5564, 0.1948]], "relaxed_in": "r²SCAN", "starting_structure": "a measured one from the Crystallography Open Database"}, "ground_state": {"method": "r²SCAN", "program": "dft", "energy_above_hull_meV_per_atom": 0, "magnetic_order": "ferromagnetic"}, "notes_on_the_results": {"notes": ["The free electrons' plasma energy is 0.39 eV (0.2 along a, 0.5 along b and 0.4 along c). The plasmon is given for light polarised along b, where the crystal conducts best. That polarisation's ε₁ first rises through zero at 0.32 eV, but with an ε₂ of 3.1 that is too damped to count as a plasmon. With such a loss a zero counts only if its width is under a fifth of its energy, and this one's width is 0.07 eV, which depends on the assumed damping. The lowest zero that is sharp, or has little loss, is the plasmon at 13.54 eV.", "For light polarised along b, the ε₂ of the transitions between bands is already over 1 at 0.3 eV, the lowest energy that is looked at, so no onset is given. But it falls under 1 higher up. Counting only energies below 5 eV, it stays there longest from 0.88 eV, and that stretch ends at 4.07 eV. A clear window, in which it stays under 1 just above the plasmon, is looked for only where the plasmon lies under 5 eV.", "Between 0.5 and 5 eV, a small sphere of it in water absorbs with its most prominent peak at 0.67 eV, where its cross-section for each volume is 8.0 μm² per μm³ and ε is 0.32 + 3.3i for the polarisation that absorbs most. The sphere's plasmon needs ε₁ near −3.5 and a small ε₂.", "The remaining notes are on the crystal's structure and ground state.", "The crystal's relaxation began in space group P2_1/c with 36 atoms in the primitive cell, and ended within 0.03 Å of the higher symmetry of space group Pnma.", "Its Eu has a moment of about 6 μB, which marks it as trivalent, or nearly so. The real trivalent ion has no moment in its ground state, since its orbital moment, which is left out here, cancels its spin. r²SCAN also puts its one empty majority-spin 4f level at or just above the Fermi level, which closes any real gap or makes it far too narrow.", "r²SCAN puts europium's filled 4f states too high, which often closes a gap, and then makes its magnetic order unreliable. In that functional the crystal's electrons nearly fill whole bands, so the real one may well be a semiconductor."]}, "run_times": {"this_property": ["r²SCAN single point with independent-particle optics (36 atoms, 200 k-points, 100-point k-mesh for the optics, 490 bands, k·p interpolation between the k-points, spin-polarised): 4.8 min on 16 vCPUs (AMD EPYC)."]}}